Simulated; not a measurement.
{"formula": "ScRhPt6", "space_group": "P4/mmm", "property": "magnetic ground state among collinear orders", "method": {"name": "r²SCAN", "program": "dft", "known_error": "On metals with no moment on V to Ni or in an f shell in our tests, it told rightly whether a magnet has a net moment or is an antiferromagnet in 4 of 7, gave moments to 7 of 18 that have no magnetic order, and made weak magnets' moments several times too large. Its competing phases and elements may have used any of our builds. Put on one zero, their energies agreed within 0.13 meV per atom in nine of ten, but about one magnetic run in fifty ended in another state."}, "notes": ["The moments are spins alone, and a site's is that within a sphere whose radius is about 0.4 of its atom's shortest bond.", "A label such as Pt1 counts that element's sites, in the structure's order.", "The values with spin–orbit coupling rest on a further run, with no atom moved and the spins started along c. All the others leave it out.", "The magnetic orders were compared without spin–orbit coupling, which is strong on Rh, and can change which is lowest.", "r²SCAN can give a metal moments that are too large, or that the real one lacks, and can choose the wrong order."], "caution": "Some of these results are doubtful; see the notes after them.", "values": {"magnetic_order": "ferromagnetic", "kind_of_order_is_decided_in_this_method": true, "net_moment_μB_per_formula_unit": 2.29, "magnetisation_T": 0.22, "site_moments_μB": {"Rh": 1.04, "Pt1": 0.22, "Pt2": 0.23}, "spin_polarisation_at_fermi_level_percent": -29, "with_spin_orbit": {"sizes_of_spin_moments_μB": {"Rh": 0.97, "Pt": 0.2}, "net_spin_moment_μB_per_formula_unit": 2.13}, "without_it_on_the_same_k_points": {"sizes_of_spin_moments_μB": {"Rh": 1.08, "Pt": 0.24}, "net_spin_moment_μB_per_formula_unit": 2.41}, "list_of_orders": [{"order": "parallel spins", "energy_meV_per_magnetic_atom": 0}, {"order": "spins opposed in none of the Rh–Rh pairs at 3.99 Å and 1/4 at 5.56 Å", "energy_meV_per_magnetic_atom": 33}, {"order": "spins opposed in all of the Rh–Rh pairs at 3.99 Å and none at 5.56 Å", "energy_meV_per_magnetic_atom": 40}, {"order": "spins opposed in none of the Rh–Rh pairs at 3.99 Å and half at 5.56 Å", "energy_meV_per_magnetic_atom": 46}]}, "structure": {"cell": {"a": 5.564, "c": 3.988}, "sites": [["Sc", "1a", 0, 0, 0], ["Rh", "1c", 0.5, 0.5, 0], ["Pt", "2f", 0, 0.5, 0], ["Pt", "4k", 0.2529, 0.2529, 0.5]], "relaxed_in": "r²SCAN", "starting_structure": "a calculated one from the Alexandria database"}, "ground_state": {"method": "r²SCAN", "program": "dft", "energy_above_hull_meV_per_atom": 47}, "notes_on_the_results": {"notes": ["By their coarse meshes of k-points, the list's energies can be several meV off.", "The polarisation is averaged over about 0.1 eV, and is negative since it favours the minority spin.", "This is the lowest state found from eight collinear starts. The list's distances and energies, per Rh, are from rougher runs with fewer k-points, on the structure relaxed from parallel spins. With the two compared states relaxed and with the full k-points, the best other state of short period (spins opposed in all of the pairs at 3.99 Å and none at 5.56 Å) lies 39 meV per Rh higher. An order that turns over less often, as with two layers up and two down, or unevenly, as with one spin in four, lies closer to parallel spins, at +33 meV per Rh in the rougher runs, but isn't counted as the best other state. The list leaves out further states, from +50 up."]}}